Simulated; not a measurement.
{"title": "an adsorbed AgBr taking Br from the terrace, and leaving as AgBr₂, on Ag(111) with 4 Br on the cell's terrace", "sort": "a metal adatom's uptake of a ligand, and its desorption", "process": "chemical etching, by neutral molecules or atoms in a vacuum, with no ions, light or solvent", "equation": "*AgBr + *Br → AgBr₂(g)", "notation": "A star marks an atom or group that is bound to the metal, and (g) one molecule in the gas. The adatom is written with every ligand that touches it, whether or not that also touches the terrace.", "surface": "Ag(111), with one Ag adatom as *AgBr, and 4 further Br on the terrace in each cell (3.5 per nm²). A learned potential relaxed 240 arrangements, and DFT 3 of the lowest that have just those ligands on the adatom, a further Br near it and a whole terrace. The lowest that kept those ligands and the terrace in DFT is used, and another form may be lower.", "series": [{"series": "A metal's adatom takes a ligand from the terrace and desorbs (the element that it takes: Br; the atoms of that element that it already has: 1; its other ligands, which are O atoms: 0; the atoms of that element on the cell's terrace: 4)", "what_changes": "the metal and its face", "here": "Ag on Ag(111)"}, {"series": "A metal's adatom takes a ligand from the terrace and desorbs (the metal and its face: Ag on Ag(111); the atoms of that element that it already has: 1; its other ligands, which are O atoms: 0; the atoms of that element on the cell's terrace: 4)", "what_changes": "the element that it takes", "here": "Br"}, {"series": "A metal's adatom takes a ligand from the terrace and desorbs (the metal and its face: Ag on Ag(111); the element that it takes: Br; the atoms of that element that it already has: 1; its other ligands, which are O atoms: 0)", "what_changes": "the atoms of that element on the cell's terrace", "here": 4}], "method": {"slab": "The slab was cut from the bulk crystal, with 4 atomic layers. The lowest 2 are held at the bulk's places. For this record DFT relaxed all but the 32 held atoms of the slab's 70 (Ag₆₅Br₅), in a periodic cell of 11.53 by 11.53 Å at 120° (1.15 nm²) that is 22.5 Å high.", "dft": "Plane-wave PAW DFT, with a cutoff of 510 eV (around which the plane waves fade out), a 4×4 mesh of k-points shifted from Γ by 0.5 and 0.5 of a step, Gaussian smearing of 0.2 eV and a dipole correction. Each gas is one molecule in a box, at the same cutoff. Structures were converged on r²SCAN+rVV10's own forces, to 0.03 eV/Å unless a doubt says otherwise, by our optimiser, in which a learned potential only chooses the next point. Each energy is then a single point with a search for lower electronic states, magnetic ones included. The values in rev-vdW-DF2 and RPBE are such single points on r²SCAN+rVV10's structures, and not those methods' own minima or saddles. RPBE has no dispersion term, so can put a state that dispersion binds, as it does a large adsorbed molecule, far too high.", "search": "Paths were searched with the potential PET-MAD (PET-MAD-S 1.6, learned from r²SCAN without spin), with D3(BJ) added. From 6 choices of reacting atoms it relaxed 390 poses with the bonds half made, tried to climb from 25 of them to saddles, and drove the bonds from 40 other starts, and found 37 paths, repeats included. The choices were of these sorts: with Br pulled along the terrace; with Br pulled off the terrace. 7 of the lowest paths were then tried in DFT. The record gives the lowest, preferring those without side reactions. Each saddle has a negative curvature in DFT, and was followed down on both sides. A lower path, or another reaction altogether, may exist. Beside those counts, a second search from 53 new starts, with another learned potential, offered DFT two further paths.", "zero_point_terms": "They are harmonic, from the vibrations of 8 atoms at and around the reacting bonds, with all the others held.", "warnings": "The optimiser's points go through the program's interface for dynamics, which can warn of a trajectory's energy whenever the search jumps to an unrelated structure. A real change of electronic state at a given structure shows against its single point, and is then listed as a doubt."}, "known_errors": ["This sort of step hasn't been checked against measurements. In a related check of 14 measured bonds of H, O, Cl and I atoms to metals, r²SCAN+rVV10 overbound by a mean 12% (28% in the four with a halogen), where RPBE erred by 5%.", "In 25 such steps whose site and path were searched again, from other seeds and harder, the barrier moved by a mean 0.09 eV (16%). It fell by 0.1 to 0.2 eV in four, and rose by 0.1 to 0.5 eV in six. ", "Energies are electronic ones, extrapolated to no smearing, with no zero-point, thermal or entropy terms and no spin–orbit coupling. They hold for this slab and coverage, and the slab's size wasn't varied for this case.", "The adatom stands for one that a step edge, an ion or earlier etching has supplied, and the cost of making it isn't included. Real metals often etch through a thicker reacted layer, or as dimers and trimers, which weren't calculated."], "doubts": ["The leaving molecule has an open shell, for which semilocal DFT without spin–orbit coupling is less sure. That bears only on the energies to the gas.", "Some of these results are doubtful; see the notes after them."], "reacting_bonds": {"mechanism_searched": "The adatom binds one more Br, which may also stay bound to the terrace. The path ends at the adsorbed AgBr₂, if that has a minimum, and the desorption is then given only as an energy.", "bonds_to_form": ["Ag65–Br67"], "bonds_free_to_break_or_stay": ["Ag61–Br67", "Ag60–Br67"]}, "outcome": "One saddle was found on the path. The step's largest rise is from the path's end to the products apart. At the path's end the new ligand is on 3 terrace atoms.", "values": [{"quantity": "barrier", "definition": "The energy of the saddle less that of the surface before the step.", "eV": {"r²SCAN+rVV10": 0.03, "rev-vdW-DF2": 0.03, "RPBE": 0.03}, "agreement": "The slab's 2 methods with dispersion span 0.00 eV.", "zero_point_term_to_add_eV": {"r²SCAN+rVV10": -0.01}}, {"quantity": "reverse barrier", "definition": "The energy of the saddle less that of the path's end.", "eV": {"r²SCAN+rVV10": 0.08, "rev-vdW-DF2": 0.06, "RPBE": 0.06}, "agreement": "The slab's 2 methods with dispersion span 0.02 eV.", "zero_point_term_to_add_eV": {"r²SCAN+rVV10": 0.0}}, {"quantity": "largest rise", "definition": "Each method's own largest rise from one state to a later one, between the reactants and the products, among the states that it calculated. In r²SCAN+rVV10 it's from the path's end to the products apart.", "eV": {"r²SCAN+rVV10": 3.67, "rev-vdW-DF2": 2.92, "RPBE": 1.48}, "agreement": "The slab's 2 methods with dispersion span 0.75 eV, or 20% of r²SCAN+rVV10's value.", "zero_point_term_to_add_eV": {"r²SCAN+rVV10": -0.01}}, {"quantity": "reaction energy", "definition": "The energy of the products apart less that of the surface before the step. It's negative where the step releases energy. The surface after is the lowest of 3 relaxed forms.", "eV": {"r²SCAN+rVV10": 3.61, "rev-vdW-DF2": 2.89, "RPBE": 1.45}, "agreement": "The slab's 2 methods with dispersion agree on the sign, and span 0.72 eV, or 20% of r²SCAN+rVV10's value. RPBE, without dispersion, has the same sign as r²SCAN+rVV10.", "zero_point_term_to_add_eV": {"r²SCAN+rVV10": -0.01}}, {"quantity": "reaction energy before anything leaves", "definition": "The energy of the path's end less that of the surface before the step. The path's end may not be the adsorbed product's lowest form.", "eV": {"r²SCAN+rVV10": -0.05, "rev-vdW-DF2": -0.03, "RPBE": -0.03}, "agreement": "The slab's 2 methods with dispersion agree on the sign, and span 0.02 eV.", "zero_point_term_to_add_eV": {"r²SCAN+rVV10": 0.0}}, {"quantity": "desorption energy of what leaves", "definition": "The energy of the products apart less that of the path's end. It includes the surface's relaxation afterwards, and no barrier to it was searched for. The path's end may not be the adsorbed product's lowest form.", "eV": {"r²SCAN+rVV10": 3.67, "rev-vdW-DF2": 2.92, "RPBE": 1.48}, "agreement": "The slab's 2 methods with dispersion agree on the sign, and span 0.75 eV, or 20% of r²SCAN+rVV10's value. RPBE, without dispersion, has the same sign as r²SCAN+rVV10.", "zero_point_term_to_add_eV": {"r²SCAN+rVV10": -0.01}}, {"quantity": "reaction energy to the lowest adsorbed product found", "definition": "The energy of the lowest adsorbed product of a separate search, to which no path was calculated, less that of the surface before the step. In it the adatom is on 3 terrace atoms, and has Br at 2.52 Å (on 2 terrace atoms) and Br at 2.52 Å (on 2 terrace atoms).", "eV": {"r²SCAN+rVV10": -0.32, "rev-vdW-DF2": -0.34, "RPBE": -0.42}, "agreement": "The slab's 2 methods with dispersion agree on the sign, and span 0.02 eV, or 6% of r²SCAN+rVV10's value. RPBE, without dispersion, has the same sign as r²SCAN+rVV10."}, {"quantity": "desorption energy from the lowest adsorbed product found", "definition": "The energy of the products apart less that of this adsorbed product. No barrier to it was searched for.", "eV": {"r²SCAN+rVV10": 3.93, "rev-vdW-DF2": 3.23, "RPBE": 1.87}, "agreement": "The slab's 2 methods with dispersion agree on the sign, and span 0.70 eV, or 18% of r²SCAN+rVV10's value. RPBE, without dispersion, has the same sign as r²SCAN+rVV10."}], "rate_constants": {"about": "log₁₀ of rates in s⁻¹ over one saddle at one site, by harmonic transition-state theory. Each takes its method's energies, and r²SCAN+rVV10's quantum vibrations of the atoms that the zero-point terms cover, with those under 50 cm⁻¹ raised to that. The spread is that of the methods with dispersion. It isn't the whole error, since tunnelling, other paths, anharmonic motion and the other atoms' entropy are left out. None is given where a barrier is too low for the theory, or from a molecule that the method binds by under 3kT. They haven't been checked against measurements, and aren't rates of growth or etching.", "tables": [{"of": "Backwards from the path's end over the saddle.", "rates": [{"celsius": 25, "log10_per_second": {"r²SCAN+rVV10": 10.9, "rev-vdW-DF2": 11.2, "RPBE": 11.3}, "spread_in_decades": 0.3}, {"celsius": 250, "log10_per_second": {"r²SCAN+rVV10": 11.5, "rev-vdW-DF2": 11.6, "RPBE": 11.7}, "spread_in_decades": 0.1}, {"celsius": 600, "log10_per_second": {"r²SCAN+rVV10": 11.8, "rev-vdW-DF2": 11.9, "RPBE": 11.9}, "spread_in_decades": 0.1}]}]}, "notes": ["In the surface after the step the other adsorbed Br atoms are in the lowest arrangement that was relaxed for this record, so the energies to the gas include their rearranging.", "rev-vdW-DF2's values are less sure, since the program warned of the leaving gas (fractionally occupied shell)."], "states": {"about": "All of these are r²SCAN+rVV10's, unless a key names another method. An atom's number is its place in the cell, and a bonded neighbour is any atom within about 1.3 times the sum of the covalent radii, which at a saddle can be a mere contact. Energies count from the surface before the step, with any arriving gas far away. An imaginary wavenumber is from DFT's curvature along a direction that the optimiser's model gave, so its size is a lower limit. Atoms' moments are Hirshfeld's. Where a molecule has no bound empty level, its LUMO is a state of its box. A d band's centre is taken from 10 eV below the Fermi level to 5 eV above. The dipole is the whole cell's, and is positive where its positive end is on top.", "in_order": [{"state": "the surface before the step", "is": "a minimum", "energy_eV": 0.0, "lengths_Å": {"Ag65–Br67": 4.31, "Ag61–Br67": 2.76, "Ag60–Br67": 2.73}, "bonded_neighbours_Å": {"Ag60": "Br67 2.73, 9 Ag at 2.86 to 2.98", "Ag61": "Br67 2.76, 9 Ag at 2.81 to 2.93", "Ag65": "Ag49 2.68, Ag53 2.75, Ag52 2.77, Br66 2.78", "Br67": "Ag64 2.72, Ag60 2.73, Ag61 2.76"}, "bader_charges_e": {"Ag60": 0.16, "Ag61": 0.13, "Ag65": 0.25, "Br67": -0.44}, "work_function_eV": 5.27, "d_band_centres_from_the_fermi_level_eV": {"Ag60": -4.45, "Ag61": -4.48, "Ag65": -4.04}, "dipole_e_Å": -0.49}, {"state": "the path's start", "is": "a minimum", "energy_eV": 0.0, "lengths_Å": {"Ag65–Br67": 4.17, "Ag61–Br67": 2.72, "Ag60–Br67": 2.81}}, {"state": "the saddle", "is": "a saddle", "energy_eV": 0.03, "lengths_Å": {"Ag65–Br67": 3.25, "Ag61–Br67": 2.76, "Ag60–Br67": 3.04}, "angles_deg": {"Ag61–Br67–Ag65": 92, "Ag60–Br67–Ag65": 129}, "imaginary_wavenumber_per_cm": 32, "bonded_neighbours_Å": {"Ag60": "Br69 2.84, Br67 3.04, 9 Ag at 2.85 to 2.95", "Ag61": "Br67 2.76, 9 Ag at 2.81 to 2.96", "Ag65": "Ag49 2.63, Ag52 2.74, Ag53 3.03, Br66 2.81", "Br67": "Ag64 2.68, Ag61 2.76, Ag60 3.04"}, "bader_charges_e": {"Ag60": 0.17, "Ag61": 0.12, "Ag65": 0.28, "Br67": -0.46}, "work_function_eV": 5.27, "dipole_e_Å": -0.49}, {"state": "the path's end", "is": "a minimum", "energy_eV": -0.05, "lengths_Å": {"Ag65–Br67": 2.75, "Ag61–Br67": 2.83, "Ag60–Br67": 2.88}, "bonded_neighbours_Å": {"Ag60": "9 Ag at 2.86 to 2.92, Br67 2.88, Br69 3.00", "Ag61": "Br67 2.83, 9 Ag at 2.83 to 2.93", "Ag65": "Ag49 2.69, Ag64 2.79, Ag52 2.82, Br67 2.75, Br66 2.91", "Br67": "Ag65 2.75, Ag61 2.83, Ag60 2.88, Ag64 2.92"}, "bader_charges_e": {"Ag60": 0.17, "Ag61": 0.12, "Ag65": 0.33, "Br67": -0.45}, "work_function_eV": 5.25, "dipole_e_Å": -0.47, "other_bonds_since_the_reactants": "Ag64–Ag65 formed, and Ag53–Ag65 parted"}, {"state": "the surface after the step", "is": "a minimum", "bonded_neighbours_Å": {"Ag60": "Br69 2.75, 9 Ag at 2.83 to 2.99", "Ag61": "9 Ag at 2.83 to 2.90"}, "bader_charges_e": {"Ag60": 0.1, "Ag61": -0.01}, "work_function_eV": 5.17, "dipole_e_Å": -0.41}, {"state": "the leaving gas", "is": "a molecule of AgBr₂", "lengths_Å": {"Ag65–Br67": 2.38}, "bonded_neighbours_Å": {"Ag65": "Br67 2.38, Br66 2.38", "Br67": "Ag65 2.38"}, "bader_charges_e": {"Ag65": 0.53, "Br67": -0.26}, "moments_muB": {"molecule": 1.0, "Br66": 0.41, "Br67": 0.41, "Ag65": 0.18}, "homo_lumo_gap_eV": {"r²SCAN+rVV10": 0.19}}]}, "structures": {"about": "Positions in Å of the reacting groups and the atoms that hold them, with the vacuum along +z. The minima and saddles are r²SCAN+rVV10's. The slab is periodic in its plane, so two bonded atoms may be printed a cell apart.", "the path's start": "Ag49 -0.04 6.65 12.92; Ag50 -1.46 9.14 13.05; Ag52 1.44 4.17 13.05; Ag53 2.90 6.66 12.99; Ag54 1.46 9.13 13.13; Ag60 -4.36 4.16 13.11; Ag61 -2.92 6.68 13.04; Ag64 -1.39 4.15 13.05; Ag65 1.33 5.99 15.14; Br66 -0.25 8.26 15.39; Br67 -2.73 5.05 15.21", "the saddle": "Ag49 -0.04 6.70 12.83; Ag50 -1.47 9.16 13.04; Ag52 1.45 4.14 13.02; Ag53 2.82 6.62 13.11; Ag54 1.47 9.16 13.12; Ag60 -4.30 4.19 13.11; Ag61 -2.91 6.68 13.07; Ag64 -1.36 4.16 13.05; Ag65 0.76 5.73 15.14; Br66 -0.17 8.37 15.35; Br67 -2.43 5.13 15.31", "the path's end": "Ag49 0.03 6.67 12.90; Ag50 -1.47 9.15 13.04; Ag52 1.43 4.18 13.07; Ag53 2.88 6.65 13.03; Ag54 1.46 9.15 13.10; Ag60 -4.35 4.16 13.10; Ag61 -2.90 6.66 13.06; Ag64 -1.43 4.14 12.99; Ag65 -0.10 5.25 15.18; Br66 -0.27 8.15 15.31; Br67 -2.84 5.04 15.39"}, "notes_on_the_results": {"doubts": ["Another form of this site took a further ligand with no barrier as DFT relaxed it, and ended 0.10 eV below the one that is used."]}, "run_times": ["search for an adatom's site with the learned potential PET-MAD and D3(BJ), 2 runs (70 atoms): 557 to 786 s each on 16 vCPUs (AMD EPYC).", "r²SCAN+rVV10 relaxation, with the learned potential PET-MAD choosing the steps, 10 runs (67 to 70 atoms): 103 to 457 s each on 16 vCPUs (AMD EPYC, AMD EPYC 9R45, Intel Xeon).", "r²SCAN+rVV10 single point, with a search for lower electronic states, 13 runs (67 to 70 atoms): 445 to 1,282 s each on 16 vCPUs (AMD EPYC, AMD EPYC 9755, Intel Xeon).", "r²SCAN+rVV10 relaxations of a molecule in the DFT code, from several shapes and spins (3 atoms): 3,175 s on 8 vCPUs (Intel Xeon).", "starts for a second search with the learned potential PET-MAD and D3(BJ), 2 runs (70 atoms): 193 to 343 s each on 8 vCPUs (AMD EPYC, Intel Xeon).", "searches for saddles and their ends with a learned potential, and not DFT, 2 runs (70 atoms): 4 to 12 s each on one shared H100.", "single points on a second search's paths with the learned potential PET-MAD and D3(BJ), 2 runs (70 atoms): 29 to 31 s each on 4 vCPUs (AMD EPYC).", "search for the step's paths with the learned potential PET-MAD and D3(BJ), 2 runs (70 atoms): 507 to 1,347 s each on 16 vCPUs (AMD EPYC).", "r²SCAN+rVV10 search for saddles and their ends in the DFT code, with the learned potential PET-MAD choosing the steps (70 atoms): 5,670 s on 16 vCPUs (Intel Xeon).", "relaxations with the learned potential PET-MAD and D3(BJ) (67 atoms): 177 s on 8 vCPUs (Intel Xeon).", "r²SCAN+rVV10 relaxation of a molecule in the DFT code, with the learned potential PET-MAD choosing the steps, 2 runs (3 atoms): 161 to 390 s each on 8 vCPUs (Intel Xeon).", "r²SCAN+rVV10 single point of a molecule in the DFT code, with a search for lower electronic states, 2 runs (3 atoms): 48 to 354 s each on 8 vCPUs (Intel Xeon).", "rev-vdW-DF2 single point of a molecule in the DFT code, with a search for lower electronic states (3 atoms): 156 s on 8 vCPUs (Intel Xeon).", "RPBE single point of a molecule in the DFT code, with a search for lower electronic states (3 atoms): 117 s on 8 vCPUs (Intel Xeon).", "rev-vdW-DF2 single point, with a search for lower electronic states, 2 runs (70 atoms): 346 to 949 s each on 16 vCPUs (AMD EPYC, Intel Xeon).", "RPBE single point, with a search for lower electronic states, 2 runs (70 atoms): 387 to 512 s each on 16 vCPUs (Intel Xeon).", "rev-vdW-DF2 single points on 3 structures in the DFT code, with a search for lower electronic states (70 atoms): 797 s on 16 vCPUs (AMD EPYC).", "RPBE single points on 3 structures in the DFT code, with a search for lower electronic states (70 atoms): 1,191 s on 16 vCPUs (Intel Xeon).", "r²SCAN+rVV10 force constants by finite differences in the DFT code, 4 runs (67 to 70 atoms): 1,950 to 2,471 s each on 16 vCPUs (AMD EPYC, Intel Xeon).", "r²SCAN+rVV10 force constants by finite differences in the DFT code (3 atoms): 674 s on 8 vCPUs (Intel Xeon)."]}